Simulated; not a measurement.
{"formula": "Rb2NaMgBr5", "space_group": "Cmc2_1", "property": "relaxed structure and formation energy", "method": {"name": "r²SCAN+rVV10", "program": "dft"}, "notes": ["The hull is built from a list of measured and predicted phases of these elements, in the same method. Most of those were relaxed by a learned potential and then loosely by DFT, which in a few left the potential's cell as it was.", "A label such as Rb1 counts that element's sites, in the structure's order.", "The formation energy is relative to bcc Rb, bcc Na, hcp Mg and solid Br₂.", "Our list of phases has no other structure of this formula, so none was compared.", "The gap of a halide in r²SCAN+rVV10 is typically 25 to 35% too narrow, by our tests."], "caution": "Some of these results are doubtful; see the notes after them.", "structure": {"cell": {"a": 4.212, "b": 18.549, "c": 14.791}, "sites": [["Rb", "4a", 0, 0.0952, 0], ["Rb", "4a", 0, 0.1444, 0.3702], ["Na", "4a", 0, 0.4649, 0.2151], ["Mg", "4a", 0, 0.2138, 0.6477], ["Br", "4a", 0, 0.0745, 0.6047], ["Br", "4a", 0, 0.2719, 0.0245], ["Br", "4a", 0, 0.3086, 0.267], ["Br", "4a", 0, 0.3549, 0.6767], ["Br", "4a", 0, 0.4925, 0.8896]], "relaxed_in": "r²SCAN+rVV10", "before_relaxation": {"source": "a calculated one from the Alexandria database", "space_group": "Cmc2_1", "cell": {"a": 4.266, "b": 19.304, "c": 15.452}, "sites": [["Rb", "4a", 0, 0.0865, 0], ["Rb", "4a", 0, 0.1416, 0.3594], ["Na", "4a", 0, 0.4424, 0.2086], ["Mg", "4a", 0, 0.223, 0.6283], ["Br", "4a", 0, 0.0848, 0.5938], ["Br", "4a", 0, 0.2633, 0.0081], ["Br", "4a", 0, 0.2959, 0.2435], ["Br", "4a", 0, 0.3579, 0.6629], ["Br", "4a", 0, 0.4979, 0.8712]]}}, "values": {"formation_energy_eV_per_atom": -1.813, "energy_above_hull_meV_per_atom": 58, "cohesive_energy_eV_per_atom": 3.15, "band_gap_eV": 4.25, "gap_is_direct": true, "least_direct_gap_eV": 4.25, "density_g_per_cm3": 3.55, "volume_Å3_per_atom": 32.1, "magnetic_order": "none", "dimensions_of_bonding": 3, "is_polar": true, "nearest_neighbours_Å": {"Mg–Br": 2.65, "Na–Br": 2.7, "Rb–Br": 3.28}, "neighbours": {"Rb1": "6 Br at 3.28 to 3.51 Å", "Rb2": "8 Br at 3.31 to 3.70 Å", "Na": "5 Br (4 at 2.70 to 3.00 and 1 at 3.39 Å) [distorted NaBr₅ trigonal bipyramid]", "Mg": "6 Br at 2.65 to 2.80 Å [MgBr₆ octahedron, angles 82 to 99°]", "Br1": "1 Mg at 2.66 Å, 2 Na at 2.76 Å and 2 Rb at 3.51 and 3.70 Å", "Br2": "2 Mg at 2.80 Å (98° apart) and 3 Rb (1 at 3.30 and 2 at 3.47 Å)", "Br3": "2 Mg at 2.78 Å, 1 Na at 3.00 Å and 1 Rb at 3.41 Å", "Br4": "1 Mg at 2.65 Å, 1 Na at 3.39 Å and 4 Rb (2 at 3.48 and 2 at 3.55 Å)", "Br5": "1 Na at 2.70 Å and 4 Rb (2 at 3.28 and 2 at 3.31 Å)"}, "lowest_mixture_of_other_formulas": [{"formula": "Rb4MgBr6", "space_group": "R-3c", "share_of_atoms": 0.407, "formation_energy_eV_per_atom": -1.931, "structure_is_from": "Alexandria"}, {"formula": "RbMgBr3", "space_group": "P6_3/mmc", "share_of_atoms": 0.37, "formation_energy_eV_per_atom": -1.848, "structure_is_by_analogy": true}, {"formula": "NaBr", "space_group": "Fm-3m", "share_of_atoms": 0.222, "formation_energy_eV_per_atom": -1.8, "structure_is_from": "the Materials Project"}], "energy_above_that_mixture_meV_per_atom": 58}, "notes_on_the_results": {"notes": ["DFT reaches this structure both by itself and after a learned potential has taken the relaxation's first steps. No distortion of lower symmetry was looked for, except any that an order of spins or orbitals brings, so the crystal may be unstable against one.", "The crystal's relaxation moved far from the starting structure.", "Through its 5 Br, Na shares edges with 2 Mg, and corners with 2 Na (Na–Br–Na 99°) and 1 Mg. Through its 6 Br, Mg shares edges with 2 Na and 2 Mg, and a corner with 1 Na. That count leaves out Rb.", "No moments survive from a start with parallel spins.", "The band gap is direct, at Γ."], "on_the_method": {"known_error": "On compounds with a large volume per atom in our tests, it missed measured formation enthalpies by 0.06 eV per atom and volumes by 1.7% on average. Its competing phases and elements may have used any of our builds. Put on one zero, their energies agreed within 0.13 meV per atom in nine of ten, but about one magnetic run in fifty ended in another state."}}, "run_times": {"relaxation_and_ground_state": ["The learned potential PET-MAD, first guess at the structure, which DFT may not use (18 atoms): 12 s on 4 vCPUs (AMD EPYC).", "r²SCAN+rVV10 single point, 2 runs (18 atoms, 20 k-points, spin-polarised): 44 to 46 s each on 4 vCPUs (Intel Xeon).", "r²SCAN+rVV10 single point (18 atoms, 80 k-points): 9 s on 16 vCPUs (Intel Xeon).", "r²SCAN+rVV10 relaxation, 2 runs (18 atoms): 7 s (10 k-points, 5 steps) and 21 s (20 k-points, 7 steps) on 16 vCPUs (Intel Xeon).", "r²SCAN+rVV10 single point with band energies (18 atoms, 20 k-points, bands at 54 k-points): 24 s on 16 vCPUs (Intel Xeon).", "r²SCAN+rVV10 single point with band energies (18 atoms, 20 k-points, bands at 5 k-points): 26 s on 4 vCPUs (Intel Xeon).", "Together these used 25 vCPU-minutes."]}}